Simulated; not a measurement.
{"formula": "Li5Cu4P6", "space_group": "Immm", "property": "orbital make-up of the electronic states", "method": {"name": "r²SCAN, with Löwdin's projections of the states", "program": "our DFT code", "known_error": "In our tests on 61 crystals, our DFT code and VASP agreed within 0.05 eV on a centre and 1 point on a share nine times in ten, but another choice of orbitals often changes a share by 10 to 60% of itself, and typically moves a centre by 0.1 eV, or by 0.3 for an early metal's d and 0.7 for a metal's p."}, "notes": ["Our DFT code projects the states on free atoms' orbitals, made orthogonal by Löwdin's method, and our own script averages over energy, so counts and shares are approximate.", "A shell's centre is the mean energy of the middle 80% of its filled states, over all its element's atoms, and its marks are the means around their 10% and 90% points. Its count includes its share of the bonds, so a formally empty shell has one too.", "Energies are from the Fermi level, and states are counted down to −12 eV, or −17 for P 3p. A shell may have gaps between its marks, so its centre is a mean and needn't be a level. Weight in a distant band can pull a mark far out, and the centre too.", "Densities of states are of both spins, and are converged to about 5%, except beside narrow peaks and in dips. Those at the Fermi level are averaged over about 0.1 eV, so beside a steep edge they take in its tail.", "The rest of the states lies in shells that aren't named, such as most elements' outer s, or in no orbital, as between the atoms. Most metals' empty p shells aren't projected on, so their neighbours' counts and shares take in part of that weight."], "structure": {"cell": {"a": 3.851, "b": 8.664, "c": 12.643}, "sites": [["Li", "2a", 0, 0, 0], ["Li", "4h", 0, 0.1735, 0.5], ["Li", "4i", 0, 0, 0.2791], ["Cu", "8l", 0, 0.2674, 0.1736], ["P", "4j", 0.5, 0, 0.4144], ["P", "8l", 0, 0.3753, 0.3501]], "relaxed_in": "r²SCAN", "starting_structure": "a calculated one from the Materials Project"}, "values": {"filled_shells": {"Cu 3d": {"electrons_per_atom": 9.7, "centre_eV": -3.57, "lower_mark_eV": -4.9, "upper_mark_eV": -2.1}, "P 3p": {"electrons_per_atom": 4.1, "centre_eV": -3.94, "lower_mark_eV": -7.3, "upper_mark_eV": -0.9}}, "states_at_the_fermi_level_per_eV_per_atom": 0.22, "mean_states_per_eV_per_atom_in_ranges_from_the_fermi_level": {"−1.5 to 0 eV": 0.32, "−0.3 to 0 eV": 0.23, "0 to 0.3 eV": 0.19, "0 to 1.5 eV": 0.13}, "shares_at_the_fermi_level_percent": {"P 3p": 69, "Cu 3d": 18, "the rest": 13}, "states_at_the_fermi_level_per_eV_per_atom_of_its_element": {"Cu 3d": 0.15, "P 3p": 0.38}}, "ground_state": {"method": "r²SCAN", "program": "our DFT code", "energy_above_hull_meV_per_atom": 0, "magnetic_order": "none"}, "notes_on_the_results": {"notes": ["Within 1.5 eV of the Fermi level the density of states, per eV and atom and averaged over about 0.1 eV, is highest (0.45) at −1.20 eV. Within 1.5 eV of the Fermi level it is lowest (0.056) at the upper end of that range."]}, "run_times": {"this_property": ["Our DFT code, r²SCAN single point with density of states (15 atoms, 10×10×10 k-mesh, 19×19×19 k-mesh for the density of states): 5.9 min on 16 vCPUs (Intel Xeon)."]}}